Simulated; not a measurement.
{"formula": "Mg5TiIn2", "space_group": "Amm2", "property": "magnetic ordering temperature, exchange couplings and magnons", "method": {"name": "r²SCAN linear response, with a classical Monte Carlo", "program": "The DFT code and UppASD 6.0.2"}, "notes": ["The spins are turned slightly, with all the electrons free to relax, and the energy is mapped on E = −Σ J e·e over pairs of unit vectors, so a positive J favours parallel spins.", "The model leaves out anisotropy, which can hold a collinear order against a small gain.", "The Curie–Weiss temperature is much rougher than an ordering temperature, and can have the wrong sign where couplings compete.", "A coupling's neighbours are the number of such pairs that an atom of its first site has, on average.", "The remaining notes are on the crystal's structure and ground state.", "r²SCAN can give a metal moments that are too large, or that the real one lacks, and can choose the wrong order."], "caution": "Some of these results are doubtful; see the notes after them.", "structure": {"cell": {"a": 4.945, "b": 6.212, "c": 11.045}, "sites": [["Mg", "2a", 0, 0, 0], ["Mg", "4d", 0, 0.2451, 0.2525], ["Mg", "4e", 0.5, 0.2481, 0.0903], ["Ti", "2b", 0.5, 0, 0.3416], ["In", "2a", 0, 0, 0.4992], ["In", "2b", 0.5, 0, 0.8374]], "relaxed_in": "r²SCAN", "starting_structure": "a calculated one from the Open Quantum Materials Database"}, "values": {"neel_temperature_K": null, "mean_field_temperature_K": null, "curie_weiss_temperature_K": -390, "model_keeps_the_order": false, "magnon_bandwidth_meV": null, "mean_spins_with_what_they_induce_μB": {"Ti": 1.96}, "chief_couplings": [{"pair": "Ti–Ti", "distance_Å": 4.94, "neighbours": 2, "spins": "opposed", "J_meV": -11.2}, {"pair": "Ti–Ti", "distance_Å": 6.21, "neighbours": 2, "spins": "opposed", "J_meV": -16.0}, {"pair": "Ti–Ti", "distance_Å": 6.34, "neighbours": 2, "spins": "opposed", "J_meV": -19.2}, {"pair": "Ti–Ti", "distance_Å": 6.34, "neighbours": 2, "spins": "parallel", "J_meV": -13.0}, {"pair": "Ti–Ti", "distance_Å": 7.94, "neighbours": 4, "spins": "parallel", "J_meV": 7.1}, {"pair": "Ti–Ti", "distance_Å": 8.04, "neighbours": 8, "spins": "half opposed", "J_meV": 2.9}, {"pair": "Ti–Ti", "distance_Å": 11.91, "neighbours": 8, "spins": "half opposed", "J_meV": -1.2}, {"pair": "Ti–Ti", "distance_Å": 12.67, "neighbours": 2, "spins": "parallel", "J_meV": -3.3}, {"pair": "Ti–Ti", "distance_Å": 12.67, "neighbours": 2, "spins": "parallel", "J_meV": -1.3}]}, "ground_state": {"method": "r²SCAN", "program": "dft", "energy_above_hull_meV_per_atom": 38, "magnetic_order": "antiferromagnetic"}, "notes_on_the_results": {"notes": ["In this calculation it is a metal.", "All of one atom's couplings add up to: Ti +107 meV. In such a sum each counts as positive where it favours this order. The model fades them out between 12 and 24 Å, and each sum is of the faded ones, though the chief couplings are given whole. Pairs that the crystal's symmetry relates have different couplings in this order, which no Heisenberg model on a rigid lattice would give. One cause may be that the order strains the cell, so that the pairs' lengths differ from those listed by up to 0.07 Å. The couplings are therefore averaged, and then add up to: Ti +93.9 meV. In the model, parallel spins lie 97 meV per spin above this order, with the structure held.", "Cooled in UppASD, the model ends in a spiral or canted state, 14 meV per spin below this order. That gain is 22.8% of the cooled state's energy. In that state the Ti–Ti pairs at 6.34 Å that are parallel in this order have a mean cosine of −0.31, and the Ti–Ti pairs at 6.34 Å that are opposed in this order have a mean cosine of −0.45. That is for the averaged couplings. With those that were calculated, a small turn lowers this order's energy markedly, so a canted state or another order may lie lower.", "In a classical Monte Carlo (UppASD) the cooled state orders at 356 K, against 456 K in mean field. Since that state isn't the collinear order that was calculated, neither of its temperatures is given as a value. Couplings from small turns may not hold so far from the calculated order, so they suggest only that turning some spins would lower it.", "The response is on a k-mesh of 288 points, with a smearing of 0.1 eV.", "A metal's distant couplings converge slowly. In our test on 142 metals of up to 16 atoms, by the force theorem, a k-mesh 1.5 times as fine, with the couplings faded out by 36 Å, changed the mean-field temperature by a median 1%. It changed those stiffnesses and magnon speeds that we would give as values by a median 3%, and one in ten by over 14%, and it reversed the order's stability against small turns in 9 of the metals.", "The remaining notes are on the crystal's structure and ground state.", "In its magnetic order, a distortion strains the crystal by up to 0.8% and shifts atoms by up to 0.03 Å, which is averaged out in the structure that is given."]}, "run_times": {"this_property": ["r²SCAN single point (16 atoms, 45 k-points, spin-polarised, light settings): 23 s on 4 vCPUs (Intel Xeon).", "r²SCAN single point with exchange couplings (16 atoms, 288 k-points, spin-polarised): 13 min on 60 vCPUs (Intel Xeon).", "UppASD, classical Heisenberg Monte Carlo temperature scan with the model's ground state (2 spins and 350 couplings per cell, supercells of some thousands of spins): 5.2 min on 2 vCPUs (AMD EPYC).", "Together these used 14 vCPU-hours."]}}